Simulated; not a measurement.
{"formula": "BaZn2(AsO4)2", "space_group": "P2_1/c", "property": "point defect", "of": {"defect": "Al on Zn's site", "site": ["Zn", "4e", 0.0804, 0.6857, 0.0568]}, "method": {"name": "HSE06 supercell at one k-point, with the atoms held where r²SCAN left them after a search in PBEsol, and corrected for its size", "program": "VASP 6.6.1, with our DFT code for the band gap and the permittivities, and pydefect 0.10.1 for the correction"}, "notes": ["Charges from +1 to −1 were calculated, in a supercell of 104 atoms whose images lie 12.7 Å apart. There, at one mean-value k-point, away from Γ, VASP relaxed twelve defect structures with PBEsol, and then, with r²SCAN, the best at each charge that the defect held. A relaxation stops, often at its first step in the second functional, once it is predicted to gain under 4 meV more in the first or 8 meV in the second, and that gain is counted. One that runs out of steps may have up to 50 meV left. The size correction (after Kumagai and Oba) uses a static permittivity of 7.2 to 7.5 by axis. Of two sites it is on the one that is lowest at a charge of +1, by 0.02 eV in PBEsol. Its other charges were started only there, and on another site its levels may differ.", "Only the nearest neighbours are listed, so longer bonds may be left out.", "The remaining notes are on the crystal's structure and ground state.", "The gap in r²SCAN is typically 20 to 30% too narrow, by our tests."], "caution": "Some of these results are doubtful; see the notes after them.", "structure": {"cell": {"a": 8.831, "b": 10.027, "c": 9.405, "beta": 91.41}, "sites": [["Ba", "4e", 0.2491, 0.0855, 0.1097], ["Zn", "4e", 0.0804, 0.6857, 0.0568], ["Zn", "4e", 0.4291, 0.0758, 0.7194], ["As", "4e", 0.0598, 0.0861, 0.7431], ["As", "4e", 0.4476, 0.7007, 0.067], ["O", "4e", 0.0093, 0.0638, 0.3076], ["O", "4e", 0.06, 0.1958, 0.6081], ["O", "4e", 0.0547, 0.6308, 0.6226], ["O", "4e", 0.2364, 0.08, 0.8174], ["O", "4e", 0.282, 0.6424, 0.0018], ["O", "4e", 0.4195, 0.1942, 0.5594], ["O", "4e", 0.4383, 0.6381, 0.6206], ["O", "4e", 0.4903, 0.1032, 0.2959]], "relaxed_in": "r²SCAN", "starting_structure": "a measured one from the Crystallography Open Database"}, "values": {"host_band_gap_eV": 5.2, "stable_charges": null, "transition_levels": [{"charges": "+1/-1", "above_valence_band_eV": null, "below_conduction_band_eV": null}]}, "ground_state": {"method": "r²SCAN", "program": "our DFT code", "energy_above_hull_meV_per_atom": 0, "magnetic_order": "none"}, "notes_on_the_results": {"notes": ["VASP then ran HSE06 on three of the defect's structures and on the perfect cell, with the atoms held. Those are the states that were stable in r²SCAN or might become so, and the hybrid hasn't tested any other charge. The valence-band top is the perfect cell's highest level, moved by r²SCAN's step from its k-point to the true top, and the gap of 5.2 eV is HSE06's by our DFT code.", "As the Fermi level rises through the gap, the defect's charge seems to go from +1 to −1. (+1/−1) isn't settled: at a charge of 0, the study in r²SCAN, with self-interaction taken out, traps its electron, and the hybrid binds it less than that study does, and by under 0.6 eV if at all, on a structure from that study. Whatever that state's energy, the charges +1 and −1 cross 4.43 eV above the valence-band top and 0.77 eV below the conduction-band bottom, so the donor level is at least that deep. The charge of −1 may not be stable at all, since the state at a charge of 0 may lie lower.", "Counting from the valence-band top, the study from r²SCAN's energies, in the same gap, has (+1/0) at 3.96 eV; (0/−1) unsettled at 4.52 eV. That study's energy at a charge of 0 isn't plain r²SCAN's, whose self-interaction tends to spread a carrier. The trapped electron's energy is taken from its orbital, as calculated in the same structure without that carrier. Not all of that study's levels are settled.", "At a charge of +1, it has 4 O at 1.76 Å, where Zn had 4 O at 1.92 to 1.96 Å. At a charge of −1, it has 4 O at 1.78 to 1.84 Å, where Zn had 4 O at 1.92 to 1.96 Å (of which 1 O is now 2.21 Å away), and lies 0.7 Å off the site, and 2 O atoms have moved 0.9 to 1.1 Å off their sites.", "With self-interaction taken out, the study in r²SCAN traps an electron 1.23 eV from the conduction-band bottom, at a charge of 0. Methods can differ by half an eV or more on such a carrier, even on one structure.", "At a charge of −1 the extra electrons spread widely from each of the search's usual starting structures that settled in PBEsol, whose conduction band lies too low. So four distorted starting structures were relaxed again at a k-point where that band lies 0.45 eV higher. The lowest structure that kept those electrons localised was relaxed in r²SCAN at the usual k-point, and kept them there too.", "These further numbers aren't settled. A state at a charge of 0 isn't counted, since a carrier is bound less than in r²SCAN with its self-interaction taken out. If it is counted, then by HSE06's own states, at +1, 0 and −1, the metastable (+1/0) lies 0.27 eV below the conduction-band bottom.", "HSE06 often makes so wide a gap too narrow, by a few tenths of an eV or, in the widest, by over 2 eV, so levels may lie further from one edge or both than is given, and one just inside the true gap may be missed."], "on_the_method": {"known_error": "Twenty donors' levels were 0.13 eV from measured ones on average, but the eight deeper than 0.1 eV were 0.3 off and the worst 1.2."}}, "run_times": {"this_property": ["Our DFT code, r²SCAN single point (52 atoms, 16 k-points): 13 s on 16 vCPUs (AMD EPYC).", "Our DFT code, HSE06 single point (52 atoms, 8 k-points): 4.2 min on 32 vCPUs (AMD EPYC).", "Our DFT code, r²SCAN single point with band energies (52 atoms, 24 k-points, bands at 4 k-points): 19 s on 16 vCPUs (AMD EPYC).", "Our DFT code, r²SCAN DFPT Γ-point phonons, permittivity and Born charges with their ground state (52 atoms, 16 k-points, further k-points of its own for the field's response): 4.8 min on 16 vCPUs (AMD EPYC).", "pydefect, finite-size charge corrections, 21 runs: 2 to 6 s each on 4 vCPUs (AMD EPYC), summing to 61 s.", "Its runs, timed or not, include those on the perfect crystal, and the semilocal search for the defect's structures."]}}